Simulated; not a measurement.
{"property": "adsorption energy", "adsorbate": "Hacac", "adsorbate_name": "acetylacetone (enol)", "adsorbate_formula": "C5H8O2", "surface": "bare TiN(100)", "series": ["Adsorption of the β-diketones on bare TiN(100), changing the end groups", "Adsorption of Hacac on the bare (100) faces of cubic nitrides and carbides, changing the compound", "Adsorption of Hacac on the metals, nitrides and oxides that meet in selective deposition, changing the surface"], "definition": "The energy of the slab with one adsorbate, less those of the relaxed clean slab and the free adsorbate, so that a negative one means binding. It has no zero-point, thermal or spin–orbit term.", "method": "Plane-wave PAW DFT, with a dipole correction and Gaussian smearing of 0.2 eV, extrapolated to none. r²SCAN+rVV10 relaxed the slabs at a cutoff of 570 eV with a shifted 2×2 mesh, and their energies are single points with a Γ-centred 3×3 mesh. rev-vdW-DF2 and vdW-DF2 each relaxed the lowest structure and its references again, with no search of its own (so a looser form may be lower in it) and with the slab scaled to its own lattice, at 510 eV (570 for vdW-DF2). The free adsorbate is in a box, at Γ with 0.01 eV of smearing, relaxed from a conformer that the learned potential OrbMol chose. The DFT code's cutoffs are the middle of a smooth edge, and its single points have its search for lower electronic states. The slab's runs have no spin.", "slab": "The slab was cut from the bulk crystal, with 4 atomic layers. The lowest 2 are held at the bulk's places. Its cell has 52 Ti and 52 N, and one adsorbate on one side, which is 0.86 per nm².", "search": "The learned potential PET-MAD with D3 and another learned potential proposed poses from 240 starts and 48 further moves. DFT took a few steps in 10 trials, and went on to relax 3. The search was for the whole molecule, and didn't look for its reactions, whose products may lie much lower. Starts were put in contact, so a barrier may lie between the gas and a structure here.", "known_errors": "Against 5 measured energies of small molecules on RuO₂, IrO₂ and TiN, r²SCAN+rVV10 failed our check. It missed them by 0.47 eV on average (41% of their mean), mostly binding too strongly. The other methods' errors in the energies were 31% in rev-vdW-DF2, 17% in vdW-DF2 and 36% in RPBE. Against the RPA on its own structures, on Cu, Ru, Mo and TiN, r²SCAN+rVV10 bound molecules more strongly by 0.42 eV on average (44%, in 38 cases), and atoms and radicals by 0.45 eV (12%, in 17). rev-vdW-DF2 did so by 21% and 13%. In 70 random cases, two searches that were at least as thorough as this one differed by over 0.05 eV in five (by up to 1.2 eV, or about 50%), and in a sixth only one of them found a minimum with the molecule whole. So a lower structure is missed in a few per cent or more. In 25 cases, 1.3 to 2 times the area moved the energy by 0.02 eV on average (1%), and 0.19 at most. On ten metallic faces two more held layers moved CO's and O's energies by 0.06 eV on average (2%), and by 0.13 at most. ", "adsorption_energy_eV": {"r²SCAN+rVV10": -2.19, "rev-vdW-DF2": -1.7, "vdW-DF2": -1.54}, "agreement": "The 3 functionals agree on the sign. They span 0.65 eV, or 30% of r²SCAN+rVV10's value.", "log10_of_the_desorption_rate_per_s": {"about": "Only an estimate, which takes the binding energy for the barrier. Its prefactor of 1e16 per second is assumed, and could be off by two or three powers of ten. Each 0.1 eV of error in the energy is about another, and r²SCAN+rVV10 mostly binds too strongly, so the true rate is probably higher, and may lie outside the range. A reaction may come first.", "150 °C": {"r²SCAN+rVV10": -10, "range_over_the_functionals": [-10, -2]}, "300 °C": {"r²SCAN+rVV10": -3, "range_over_the_functionals": [-3, 2]}}, "in_r²SCAN+rVV10": {"geometry": {"about": "A bond here is a distance within 0.4 Å of the sum of two covalent radii, or 0.3 Å with H.", "binding": "2 of its O are each bonded to 1 Ti of the surface; 1 of its C is bonded to 1 Ti of the surface.", "bonds_to_the_surface": {"adsorbate O (which had bonds to 1 C) to surface Ti (which had 5 N among its neighbours)": {"ang": [2.0], "bond_index_ICOBI": [0.56]}, "adsorbate O (which had bonds to 1 C and 1 H) to surface Ti (which had 5 N among its neighbours)": {"ang": [2.16], "bond_index_ICOBI": [0.34]}, "adsorbate C (which had bonds to 2 C and 1 O) to surface Ti (which had 5 N among its neighbours)": {"ang": [2.27], "bond_index_ICOBI": [0.55]}}, "height_of_its_lowest_O_over_the_outermost_N_and_Ti_ang": 2.08, "its_most_changed_bonds_free_and_adsorbed_ang": {"C–O": [[1.312, 1.495], [1.254, 1.35]], "C–C": [[1.376, 1.476], [1.426, 1.372], [1.486, 1.516], [1.501, 1.5]], "O–H": [[1.036, 0.989]]}, "largest_move_in_the_slab_but_for_H_ang": {"Ti": 0.21}, "shortest_distance_to_its_periodic_images_ang": 5.28}, "parts_of_the_energy_eV": {"straining_the_slab": 1.04, "straining_the_adsorbate": 2.58, "between_its_periodic_images_without_the_slab": -0.01, "joining_the_two_in_those_shapes": -5.8}, "rVV10's_term_within_the_whole_eV": -0.6, "bader_charges_e": {"net_on_the_adsorbate's_atoms": -1.18, "at_its_closest_bonds_before_and_after": {"adsorbate O (which had bonds to 1 C)": [-1.2, -1.23], "adsorbate O (which had bonds to 1 C and 1 H)": [-1.2, -1.16], "adsorbate C (which had bonds to 2 C and 1 O)": [0.68, 0.14], "surface Ti (which had 5 N among its neighbours)": [1.84, 2.0]}}, "dipole_of_the_free_adsorbate_debye": 3.12, "work_function_clean_and_covered_eV": [2.78, 3.18], "d_band_centre_of_the_clean_site_from_the_fermi_level_eV": {"Ti": 0.83}, "structure": {"about": "In Å, from the slab's nearest atom, with z along the outward normal.", "cell_ang": [[10.77, 0.0, 0.0], [0.0, 10.77, 0.0], [0.0, 0.0, 27.0]], "adsorbate": ["C 0.13 2.34 3.05", "C 0.99 1.30 2.39", "O 0.32 0.21 1.96", "C 2.36 1.36 2.41", "C 3.33 0.31 2.04", "C 4.46 0.16 3.04", "O 2.65 -1.01 1.96", "H 0.69 3.25 3.26", "H -0.26 1.94 3.99", "H -0.73 2.58 2.42", "H 2.79 2.25 2.85", "H 5.15 -0.62 2.72", "H 5.02 1.10 3.12", "H 4.09 -0.10 4.04", "H 1.70 -0.82 2.15"], "nearest_atoms_of_the_slab": ["Ti 0.00 0.00 0.00", "Ti 2.50 -1.66 -0.10", "Ti 4.13 0.82 -0.03", "N -0.42 2.08 -0.11", "N 2.05 0.42 -0.25", "N 4.59 -1.26 -0.11", "N 0.42 -2.08 -0.06", "Ti 1.67 2.47 -0.15", "Ti -0.82 4.14 -0.21", "N 3.74 2.90 -0.06", "N -2.07 -0.42 -0.07", "Ti 6.63 -0.83 -0.21", "Ti -2.48 1.65 -0.21", "N 6.21 1.23 -0.05", "N 2.91 -3.73 -0.06", "N -2.89 3.72 -0.05", "N 1.25 4.55 -0.05"]}}, "as_the_other_functionals_relaxed_it": {"rev-vdW-DF2": {"lattice_longer_by_percent": 0.1, "bond_from_its_O_to_Ti_ang": 2.01}, "vdW-DF2": {"lattice_longer_by_percent": 2.5, "bond_from_its_O_to_Ti_ang": 1.99}}, "orbital_levels_from_the_vacuum_eV": {"about": "An empty level within 1.2 eV of the vacuum is left out.", "r²SCAN+rVV10": {"free_adsorbate": {"highest_filled": -6.14, "lowest_empty": -2.11}}}, "runs_below": "They are those on the slab with its adsorbate, and any that ran out of memory. The references' had like inputs, and are left out with their warnings. The first steps were stopped after six on purpose, which the DFT code can call a failure.", "run_times": ["relaxations with a learned potential, and not DFT (119 atoms): 40 s on one shared H100.", "search for poses with the learned potential PET-MAD-S 1.6.0 and D3 (119 atoms): 1,585 s on 16 vCPUs (AMD EPYC).", "r²SCAN+rVV10 first steps from several poses in the DFT code, 3 runs (119 atoms): 384 to 868 s each on 8 vCPUs (AMD EPYC).", "r²SCAN+rVV10 relaxation, 2 runs (119 atoms): 309 to 540 s each on 8 vCPUs (AMD EPYC).", "r²SCAN+rVV10 single point (119 atoms): 331 s on 16 vCPUs (AMD EPYC).", "run in the DFT code that needed more memory: 362 s on 8 vCPUs (AMD EPYC).", "rev-vdW-DF2 relaxation (119 atoms): 302 s on 8 vCPUs (AMD EPYC).", "rev-vdW-DF2 single point (119 atoms): 59 s on 16 vCPUs (AMD EPYC).", "vdW-DF2 relaxation (119 atoms): 403 s on 8 vCPUs (AMD EPYC).", "vdW-DF2 single point (119 atoms): 124 s on 16 vCPUs (AMD EPYC)."]}